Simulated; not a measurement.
{"formula": "CsPbErBr6", "space_group": "P312", "property": "relaxed structure and formation energy", "method": {"name": "r²SCAN+rVV10", "program": "Our DFT code, and our DFT code for spin–orbit coupling"}, "notes": ["A learned potential took the relaxation's first steps, and DFT finished it. No distortion of lower symmetry was looked for, except any that an order of spins or orbitals brings, so the crystal may be unstable against one.", "The values with spin–orbit coupling rest on a further run, with no atom moved. All the others leave it out. In our tests on four compounds of Pb, formation energies lay 0.12 eV per atom below measured enthalpies on average without the coupling, and 0.03 below with it.", "The hull is built from a list of measured and predicted phases of these elements, in the same method. Most of those were relaxed by a learned potential and then loosely by DFT, which in a few left the potential's cell as it was.", "Our list of phases has no other structure of this formula, so none was compared.", "Er is calculated as trivalent, with its 4f electrons held in the core, so their moment and levels are left out. Its PAW file is pslibrary's, regenerated with an added f projector that was set by agreement with VASP.", "The gap in r²SCAN+rVV10 is usually too narrow, but the 4f levels that are left out, above all Pr's and Tb's, can really lie inside a wide gap, and make the real one narrower still.", "With spin–orbit coupling a gap in r²SCAN+rVV10 is usually too narrow, so it needn't be nearer the real one than the gap without."], "structure": {"cell": {"a": 7.597, "c": 7.414}, "sites": [["Cs", "1a", 0, 0, 0], ["Pb", "1d", "1/3", "2/3", 0.5], ["Er", "1f", "2/3", "1/3", 0.5], ["Br", "6l", 0.3921, 0.0244, 0.7223]], "relaxed_in": "r²SCAN+rVV10", "before_relaxation": {"source": "a calculated one from the Alexandria database", "space_group": "P312", "cell": {"a": 7.678, "c": 7.921}, "sites": [["Cs", "1a", 0, 0, 0], ["Pb", "1d", "1/3", "2/3", 0.5], ["Er", "1f", "2/3", "1/3", 0.5], ["Br", "6l", 0.3871, 0.0256, 0.7077]]}}, "values": {"formation_energy_eV_per_atom": -1.745, "energy_above_hull_meV_per_atom": 45, "band_gap_eV": 4.4, "gap_is_direct": true, "least_direct_gap_eV": 4.4, "density_g_per_cm3": 4.42, "volume_Å3_per_atom": 41.17, "magnetic_order_without_4f_moments": "none", "formation_energy_with_spin_orbit_eV_per_atom": -1.711, "band_gap_with_spin_orbit_eV": 3.43, "least_direct_gap_with_spin_orbit_eV": 3.43, "dimensions_of_bonding": 3, "is_polar": false, "nearest_neighbours_Å": {"Er–Br": 2.77, "Pb–Br": 3.01, "Cs–Br": 3.55}, "neighbours": {"Cs": "6 Br at 3.55 Å [CsBr₆ octahedron, angles 87 to 94°]", "Pb": "6 Br at 3.01 Å [PbBr₆ octahedron, angles 77 to 99°]", "Er": "6 Br at 2.77 Å [ErBr₆ octahedron, angles 86 to 99°]", "Br": "1 Er at 2.77 Å, 1 Pb at 3.01 Å and 1 Cs at 3.55 Å"}, "lowest_mixture_of_other_formulas": [{"formula": "Cs3Er2Br9", "space_group": "R-3c", "share_of_atoms": 0.389, "formation_energy_eV_per_atom": -2.17, "structure_is_from": "the Materials Project"}, {"formula": "PbBr2", "space_group": "Pnma", "share_of_atoms": 0.333, "formation_energy_eV_per_atom": -1.055, "structure_is_from": "the Materials Project"}, {"formula": "CsEr2Br7", "space_group": "Pnma", "share_of_atoms": 0.278, "formation_energy_eV_per_atom": -2.14, "structure_is_by_analogy": true}], "energy_above_that_mixture_meV_per_atom": 45}, "notes_on_the_results": {"notes": ["Through its 6 Br, Pb shares edges with 3 Er. Through its 6 Br, Er shares edges with 3 Pb. That count leaves out Cs.", "The formation energy is relative to bcc Cs, fcc Pb, hcp Er (with weak ferromagnetic 5d moments in r²SCAN+rVV10; another order or stacking of that metal may lie slightly lower) and solid Br₂.", "Formation energies here have false steps from one lanthanide to the next. The energy above the hull mostly cancels these steps. These calculations overstate the lanthanides' contraction. In our r²SCAN tests against measured cells, insulators' volumes were typically 2% too large with Pr or Nd and 1 to 2% too small with Dy to Tm, against 0.5% too large with Y, La or Lu.", "No moments survive from a start with parallel spins.", "The band gap is direct, at a point near k = (0.33, 0.33, 0.28). Here k is in the reciprocal axes of the conventional cell.", "The earlier builds can't add it with PAW files that hold 4f electrons in the core. The two runs' gaps are 3.43 eV with the coupling and 4.39 eV without it, and the gap that is given adds that change to the ground state's own."], "on_the_method": {"known_error": "On compounds with a large volume per atom in our tests, it missed measured formation enthalpies by 0.06 eV per atom and volumes by 1.7% on average. Its competing phases and elements may have used any of our builds. Put on one zero, their energies agreed within 0.13 meV per atom in nine of ten, but about one magnetic run in fifty ended in another state."}}, "run_times": {"relaxation_and_ground_state": ["The learned potential PET-OMat, first guess at the structure, which DFT may not use (9 atoms): 7 s on 4 vCPUs (AMD EPYC).", "Our DFT code, r²SCAN+rVV10 single point (9 atoms, 3×3×3 k-mesh, spin-polarised): 17 s on 4 vCPUs (Intel Xeon).", "Our DFT code, r²SCAN+rVV10 relaxation (9 atoms, 3×3×3 k-mesh, 9 steps): 32 s on 4 vCPUs (Intel Xeon).", "Our DFT code, r²SCAN+rVV10 relaxation (9 atoms, 5×5×5 k-mesh, 2 steps): 8 s on 16 vCPUs (Intel Xeon).", "Our DFT code, r²SCAN+rVV10 single point with band energies, 3 runs (9 atoms, 3×3×3 k-mesh): from 13 s (bands at 6 k-points) to 23 s (bands at 40 k-points) on 4 vCPUs (Intel Xeon), summing to 53 s.", "Our DFT code, r²SCAN+rVV10 single point with band energies (9 atoms, 3×3×3 k-mesh, bands at 11 k-points): 15 s on 4 vCPUs (Intel Xeon).", "Our DFT code, r²SCAN+rVV10+SOC single point with band energies (9 atoms, 3×3×3 k-mesh, bands at 11 k-points, with a search for the band edges over many further k-points): 3.4 min on 4 vCPUs (Intel Xeon).", "Together these used 24 vCPU-minutes."]}}